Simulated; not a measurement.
{"formula": "LaNi2In", "space_group": "Pmma", "property": "electron–phonon coupling and superconductivity", "method": {"name": "Harmonic phonons and their coupling to the electrons by linear response in r²SCAN, without spin–orbit coupling, and then the isotropic Eliashberg equations, with an assumed μ* of 0.13, the conventional value (arXiv:cond-mat/9604124), which we take at the phonons' root mean square energy", "program": "dft", "known_error": "In our tests on 39 superconductors it gave 0.3 to 5.5 times the measured transition temperature, and typically 1.3 times, on 20 its λ was typically 1.5 times the value inferred from experiment, and a few metals that hardly superconduct, or don't, got transitions of up to 12 K."}, "notes": ["The mesh of phonons stands for a supercell 12 Å wide. The electrons' smearing of 0.4 eV, with which the phonons were calculated, can hide a weak charge-density wave. For the sums over the Fermi surface, the phonons and their coupling were interpolated onto a much denser mesh.", "In our test, V and two compounds of Ni got three to five times their measured transitions, and other crystals that are rich in V, Cr or Ni may too.", "A transition temperature of zero means that none was found down to 0.1 K.", "Our own script gets the gap at 0 K, which is Δ and not 2Δ, from the isotropic transition by Mitrović's fit, the coherence length from that gap, and the penetration depth from λ and the plasma energy, as means over directions for a crystal without defects."], "caution": "Some of these results are doubtful; see the notes after them.", "structure": {"cell": {"a": 5.264, "b": 4.108, "c": 7.152}, "sites": [["La", "2e", 0.25, 0, 0.2716], ["Ni", "2b", 0, 0.5, 0], ["Ni", "2e", 0.25, 0, 0.8941], ["In", "2f", 0.25, 0.5, 0.6642]], "relaxed_in": "r²SCAN", "starting_structure": "a calculated one from the Materials Project"}, "values": {"electron_phonon_coupling_lambda": 0.39, "lambda_by_the_element_that_moves": {"La": 0.14, "Ni": 0.14, "In": 0.11}, "three_lowest_branches_share_of_lambda_percent": 31, "most_strongly_coupled_share_of_the_zone_that_gives_half_of_lambda_percent": 40, "superconducting_temperature_K": 0.15, "superconducting_temperature_at_other_mu_star_K": {"0.10": 0.38, "0.16": 0}, "superconducting_temperature_anisotropic_K": 0.21, "superconducting_temperature_by_mcmillans_formula_K": 0.18, "superconducting_temperature_by_allen_and_dynes_formula_K": 0.18, "superconducting_gap_meV": 0.023, "london_penetration_depth_nm": 64, "coherence_length_nm": 2900, "sommerfeld_coefficient_with_phonon_enhancement_mJ_per_K2_per_mol_of_formula_units": 6.6, "states_of_both_spins_at_fermi_level_per_eV_per_atom": 0.5, "plasma_energy_eV": 3.6, "root_mean_square_fermi_speed_1e6_m_per_s": 0.44, "coupling_weighted_logarithmic_mean_phonon_energy_meV": 10, "coupling_weighted_root_mean_square_phonon_energy_meV": 13, "lambda_times_mean_square_phonon_energy_meV2": 63, "phonon_energy_below_which_half_of_lambda_lies_meV": 11, "highest_phonon_energy_meV": 29}, "ground_state": {"method": "r²SCAN", "program": "dft", "energy_above_hull_meV_per_atom": 4, "magnetic_order": "none"}, "notes_on_the_results": {"notes": ["The anisotropic transition temperature is from equations that let the gap vary over the Fermi surface, and follow the density of states away from the Fermi level. At a quarter of that temperature, the middle 90% of the states at the Fermi level have gaps of 0.017 to 0.043 meV, a spread of 91% of their mean. With a transition under 1 K, that spread is unsure, and isn't among the values.", "With an eighth of the points on the mesh for the Fermi surface, λ comes out within 1%, and the transition within 0.1 K. The full mesh's density of states is within 3% of the converged one. The phonons' own mesh wasn't refined. At q = (0, 0, 0.5), q = (0, 0.5, 0), q = (0, 0.5, 0.5), q = (0.5, 0, 0.5), q = (0.5, 0.5, 0) and q = (0.5, 0.5, 0.5) in the reciprocal axes of the cell that is given, where a distortion would double the primitive cell, the phonons are merely interpolated, so an instability there could be missed."]}, "run_times": {"this_property": ["r²SCAN single point, 2 runs (8 atoms): 16 s (72 k-points) and 32 s (560 k-points) on 4 vCPUs (AMD EPYC).", "r²SCAN relaxation (8 atoms, 240 k-points, 2 steps): 9 s on 16 vCPUs (AMD EPYC).", "r²SCAN DFPT electron–phonon coupling with its ground state, Boltzmann resistivity and Eliashberg equations (8 atoms, 324 k-points, 12-point q-mesh, 6,144-point fine k- and q-mesh): 77 min on 60 vCPUs (Intel Xeon).", "Together these used 77 vCPU-hours."]}}